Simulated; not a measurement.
{"formula": "Sm2Be2GeO7", "space_group": "P-42_1m", "property": "piezoelectric response", "method": {"name": "r²SCAN, from the Berry phases and stresses of strained cells, the Born charges and the vibrations at Γ, at 0 K", "program": "our DFT code", "known_error": "In our tests of r²SCAN on three crystals like wurtzite, d₃₃ was 2 to 20% from the measured one, and a soft crystal's coefficients, or those whose electrons' and atoms' parts largely cancel, can be much further off; none of those tests used our PAW files with 4f in the core."}, "notes": ["The coefficients are the independent ones of one domain, in Voigt's notation, with x along a and y in the plane of a and b. e is for a held strain, and d for a free crystal. Both change sign in the inverted crystal.", "The remaining notes are on the crystal's structure and ground state.", "Sm is calculated as trivalent, with its 4f electrons held in the core, so their moment and levels are left out. Its PAW file is pslibrary's, regenerated with an added f projector that was set by agreement with VASP.", "Sm's empty 4f level may really lie below the conduction band, and narrow the gap.", "The gap in r²SCAN is usually too narrow, unless a real 4f level lies inside it."], "structure": {"cell": {"a": 7.504, "c": 4.849}, "sites": [["Sm", "4e", 0.1589, 0.6589, 0.4955], ["Be", "4e", 0.3659, 0.8659, 0.0434], ["Ge", "2a", 0, 0, 0], ["O", "2c", 0, 0.5, 0.8239], ["O", "4e", 0.358, 0.858, 0.7183], ["O", "8f", 0.0789, 0.1724, 0.7911]], "relaxed_in": "r²SCAN", "starting_structure": "a measured one from the Crystallography Open Database"}, "values": {"largest_longitudinal_e_C_per_m2": 0.25, "largest_longitudinal_d_pC_per_N": 1.5, "largest_shear_d_pC_per_N": 2.7, "size_of_hydrostatic_d_pC_per_N": 0.0, "largest_longitudinal_g_mV_m_per_N": 14.7, "largest_thickness_coupling_k2_percent": 0.2, "largest_shear_thickness_coupling_k2_percent": 0.6, "largest_clamped_film_e31f_C_per_m2": 0.25, "largest_harvesting_figure_GPa": 0.67, "e_C_per_m2": {"e14": 0.22, "e36": 0.22}, "d_pC_per_N": {"d14": 2.7, "d36": 2.2}, "elastic_constants_GPa": {"C11": 289, "C12": 123, "C13": 96.4, "C33": 270, "C44": 79.7, "C66": 97.9}}, "ground_state": {"method": "r²SCAN", "program": "our DFT code", "energy_above_hull_meV_per_atom": 0, "magnetic_order_without_4f_moments": "none"}, "notes_on_the_results": {"notes": ["The longitudinal e is largest in size along (x, y, z) = (0.58, 0.58, 0.58), at +0.25 C/m². Of that, +0.08 comes from the electrons with the atoms held, and +0.17 from the atoms' shifts, which follow the vibration at 175 cm⁻¹ (42% Sm, 30% Ge and 24% O, by kinetic energy).", "A plate's most nearly longitudinal thickness vibration has a coupling k² of up to 0.2%, with the plate's normal along (x, y, z) = (0.55, 0.55, 0.62). Along it, the static permittivity with the cell held is 11.2, and the stiffness against stretching is 276 GPa. A shear thickness vibration's k² is up to 0.6%, with the normal along (x, y, z) = (0.67, 0.00, 0.75). Its motion is along (x, y, z) = (0.00, 1.00, 0.00), with an e of 0.22 C/m² in size and a stiffness at zero field of 87.8 GPa. The static permittivity along that normal is 10.7.", "In a film that its substrate holds in the plane, the transverse coefficient e₃₁,f, which is the charge on its faces for a stretch in the plane, is up to 0.25 C/m² in size, with the film's normal along (x, y, z) = (0.41, 0.41, 0.82). With that normal, e₃₁,f is −0.25 C/m² for a stretch along (x, y, z) = (0.71, −0.71, 0.00), against −0.09 for one across that. Of the −0.25, −0.09 comes from the electrons with the atoms held, and −0.16 from the atoms' shifts, to which the vibration at 194 cm⁻¹ (58% Sm, 21% Ge and 20% O, by kinetic energy) gives −0.13. The harvesting figure e₃₁,f²/ε is up to 0.67 GPa, with the normal along (x, y, z) = (0.37, 0.37, 0.85), where the film's relative permittivity is 10.3.", "In size, the largest longitudinal d is 1.5 pC/N, along (x, y, z) = (0.58, 0.58, 0.58). The largest voltage coefficient g of a plate with electrodes on its faces, which is d over the free crystal's permittivity, both along its normal, is 14.7 mV m/N, along (x, y, z) = (0.56, 0.56, 0.61). The largest shear coefficient of any cut is 2.7 pC/N in size, with the field along a, and the shear in the plane normal to the field. The crystal isn't polar, so an equal pressure on all sides gives no polarisation."]}, "run_times": {"this_property": ["Our DFT code, r²SCAN DFPT Γ-point phonons, permittivity and Born charges with their ground state (24 atoms, 45 k-points, 96-point k-mesh for the field's response in a reduced basis): 6.8 min on 16 vCPUs (AMD EPYC).", "Our DFT code, r²SCAN single point with Berry-phase polarisation, 5 runs (24 atoms, 80 k-points): 22 to 41 s each on 4 vCPUs (AMD EPYC), summing to 2.6 min.", "Together these used 2.0 vCPU-hours."]}}